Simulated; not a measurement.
{"formula": "ZnGeAs2", "space_group": "I-42d", "property": "relaxed structure and ground state", "method": {"name": "PBE", "program": "dft", "in_general": "The crystal is relaxed with density functional theory in a plane-wave PAW code, using PBE, a GGA functional, with spin. DFT starts from a learned potential's guess (PET-MAD or PET-OMat) where that lies near the starting structure, and from the starting structure too where the guess goes far. A few collinear magnetic orders are tried wherever a moment survives, and the relaxation keeps the starting symmetry unless such an order lowers it. All this is at 0 K, for perfectly ordered crystals, without zero-point energy, spin–orbit coupling, a Hubbard U or long-range dispersion forces."}, "structure": {"cell": {"a": 5.75, "c": 11.358}, "sites": [["Zn", "4a", 0, 0, 0], ["Ge", "4b", 0, 0, 0.5], ["As", "8d", 0.2501, 0.25, 0.125]], "relaxed_in": "PBE", "starting_structure": "a measured one from the Crystallography Open Database", "before_relaxation": {"space_group": "I-42d", "cell": {"a": 5.67, "c": 11.15}, "sites": [["Zn", "4a", 0, 0, 0], ["Ge", "4b", 0, 0, 0.5], ["As", "8d", 0.264, 0.25, 0.125]]}}, "values": {"volume_Å3_per_atom": 23.47, "density_g_per_cm3": 5.09, "formation_energy_eV_per_atom": -0.167, "band_gap_eV": 0.0, "magnetic_order": "none"}, "measured": ["Measured at an unlisted temperature: a = 5.670 Å and c = 11.150 Å (Pfister, Acta Crystallographica 11, 221, 1958; COD 2310650). The relaxed volume is 4.8% larger. In the measured cell, the relaxed fractional coordinates put every atom within 0.08 Å of its measured place."], "notes_on_the_results": {"notes": ["Relaxed ZnGeAs₂: space group I-42d, 8 atoms in the primitive cell, 23.47 Å³ per atom, 5.09 g/cm³", "Neighbours: Zn has 4 As at 2.48 Å [ZnAs₄ tetrahedron]. Ge has 4 As at 2.48 Å [GeAs₄ tetrahedron]. As has 2 Ge at 2.48 Å and 2 Zn at 2.48 Å.", "Formation energy: −0.167 eV per atom, from hcp Zn (space group P6_3/mmc), Ge (space group Fd-3m) and grey As (space group R-3m).", "Magnetism: no moments survive from a start with parallel spins.", "Band gap (PBE): none, or under 0.05 eV, as the valence and conduction bands touch or nearly do. They are at most 0.01 eV apart, and the search goes no further. The density of states at the Fermi level, averaged over about 0.1 eV, is under 0.02 per eV per atom."]}, "run_times": {"this_calculation": ["PBE single point, 4 runs (8 atoms): from 6 s (200 k-points, light settings) to 25 s (75 k-points, spin-polarised) on 4 vCPUs, summing to 56 s.", "PBE relaxation, 2 runs (8 atoms): 20 s (200 k-points, 2 steps) and 26 s (5×5×5 k-mesh, 5 steps) on 4 vCPUs (AMD EPYC).", "PBE single point with band energies, 3 runs (8 atoms, 245 k-points): from 8 s (bands at 3 k-points) to 24 s (bands at 105 k-points) on 4 vCPUs (AMD EPYC), summing to 41 s.", "PBE single point with band energies (8 atoms, 245 k-points, bands at 337 k-points): 35 s on 16 vCPUs (AMD EPYC).", "Together these used 19 vCPU-minutes."]}}